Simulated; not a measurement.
{"formula": "LaAu", "space_group": "Cmcm", "property": "optical response and colour of a metal", "method": {"name": "r²SCAN", "program": "dft", "known_error": "In our tests on 21 metals, its reflectance near 633 nm missed the measured one by 4 percentage points in the median, but by 19 to 28 in copper, TiN and AuAl₂, and in an earlier test by 38 in VN."}, "notes": ["The spectrum is that of independent particles, without local fields or spin–orbit coupling. The free electrons' damping isn't calculated, but taken as 0.1 eV. The transitions between bands are smeared by 0.1 eV, and their lifetimes, which would smooth peaks and dips, are left out.", "A reflectance is a flat surface's at normal incidence, and the colour is that of its mirror reflection in daylight. They and ε are means over polarisations. The film is free-standing and has that mean ε, and the sunlight is AM1.5G. The sphere is far smaller than the wavelength, and a value for a range is a mean over photon energy.", "r²SCAN puts the filled d bands of Au too high, so any transitions from them begin too low, in a true metal by some tenths of an eV. r²SCAN misplaces the f levels of La, so the transitions from or to them are unreliable.", "The lowest plasmon is taken as the first energy at which ε₁ rises through zero with an ε₂ under 2, or under 5 if that zero is sharp. The strongest peak of energy loss can lie far higher. Over 8 eV ε₁ often grazes zero, so the plasmon can be many eV wide, and another zero could have counted. Its energy hasn't been tested against measurement."], "values": {"unscreened_plasma_energy_of_free_electrons_eV": 4.14, "least_unscreened_plasma_energy_over_polarisations_eV": 3.97, "polarisation_of_plasmon_and_onset": "none, as they are those of the mean ε", "lowest_plasmon_eV": 11.88, "interband_onset_eV": null, "reflectance_percent": {"450 nm": 44, "550 nm": 61, "633 nm": 65, "650 nm": 65}, "permittivity_at_633_nm": {"ε1": -9.6, "ε2": 13}, "interband_ε2": {"0.5 eV": 73, "0.75 eV": 43, "1 eV": 32, "1.25 eV": 27, "1.5 eV": 20, "2 eV": 12, "3 eV": 4.9, "5 eV": 6.0}, "plasmonic_quality_−ε1/ε2_at_633_nm": 0.75, "colour_CIELAB": {"L*": 82, "a*": -1, "b*": 16, "C*": 16}, "sunlight_absorbed_by_an_opaque_piece_percent": 38, "daylight_through_a_10_nm_film_percent": 41, "width_of_hyperbolic_range_eV": 0.0, "absorption_of_a_small_sphere_in_water_um2_per_um3": {"400 to 700 nm": 33, "700 to 1350 nm": 5.8}, "mean_interband_ε2_from_800_to_2500_nm": 36}, "structure": {"cell": {"a": 3.992, "b": 11.548, "c": 4.811}, "sites": [["La", "4c", 0, 0.1349, 0.25], ["Au", "4c", 0, 0.4128, 0.25]], "relaxed_in": "r²SCAN", "starting_structure": "a calculated one from the Materials Project"}, "ground_state": {"method": "r²SCAN", "program": "dft", "energy_above_hull_meV_per_atom": 0, "magnetic_order": "none"}, "notes_on_the_results": {"notes": ["The free electrons' plasma energy is 4.14 eV (4.4 along a, 4.0 along b and 4.1 along c). The mean ε₁ first rises through zero at 3.06 eV, but with an ε₂ of 5.0 that is too damped to count as a plasmon. The lowest zero that is sharp, or has little loss, is the plasmon at 11.88 eV.", "Up to 8 eV, the mean ε₂ of the transitions between bands has a local peak of 7.4 at 5.6 eV. It is already over 1 at 0.3 eV, the lowest energy that is looked at, so no onset is given. A clear window, in which it stays under 1 just above the plasmon, is looked for only where the plasmon lies under 5 eV.", "At 633 nm, by axis, ε is −12 + 12i along a, −12 + 14i along b and −4.9 + 13i along c. Depending on the polarisation, it reflects 70% along a, 69% along b and 56% along c, a contrast of 15 points by the unrounded values.", "Between 0.5 and 5 eV, a small sphere of it in water absorbs with its most prominent peak at 2.85 eV, where its cross-section for each volume is 50 μm² per μm³ and ε is −3.0 + 5.2i for the polarisation that absorbs most. The sphere's plasmon needs ε₁ near −3.5 and a small ε₂.", "From 5.74 eV to 6.62 eV, ε₁ is negative for one polarisation and positive for another, and that is the widest of several such stretches. But to count as hyperbolic it has to be larger in size than ε₂ in both, and no such range is 0.05 eV wide. Within that stretch it comes nearest at 6.42 eV, where ε is 0.04 + 6.0i along a, 0.69 + 6.3i along b and −0.80 + 7.0i along c."]}, "run_times": {"this_property": ["r²SCAN single point with independent-particle optics (4 atoms, 540 k-points, 55 empty bands): 13 min on 4 vCPUs (Intel Xeon)."]}}